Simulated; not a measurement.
{"formula": "La4PTeS2", "space_group": "P2/m", "property": "Bader charges", "method": {"name": "r²SCAN+rVV10, with Bader's analysis of the density", "program": "our DFT code", "known_error": "In our tests on over 100 crystals, our DFT code's and VASP's mean charges of an element differed by 0.01 e in the median, and by about 0.3 e at most, in perchlorates, where our DFT code's match a calculation with all the electrons."}, "notes": ["Sites are numbered by element in the order of the structure's list, and are given only where an element's atoms differ by 0.05 e or more.", "A Bader charge is not an oxidation state: in a salt it's usually smaller, and in an alloy it also counts how the atoms share the space.", "Our own script averages the atoms' charges, and gives any maximum of the density on a bond between two like atoms of a non-metal or metalloid to those atoms.", "Electrons between the atoms, as in an electride, count as an atom's unless the density has a maximum there.", "The values leave out spin–orbit coupling."], "structure": {"cell": {"a": 7.373, "b": 4.26, "c": 7.528, "beta": 109.21}, "sites": [["La", "2m", 0.2698, 0, 0.7766], ["La", "2n", 0.2554, 0.5, 0.2335], ["P", "1a", 0, 0, 0], ["Te", "1f", 0, 0.5, 0.5], ["S", "1e", 0.5, 0.5, 0], ["S", "1g", 0.5, 0, 0.5]], "relaxed_in": "r²SCAN+rVV10", "starting_structure": "a calculated one from the Alexandria database"}, "values": {"mean_charges_e": {"La": 1.58, "P": -1.87, "Te": -1.36, "S": -1.55}, "charges_of_unlike_sites_e": {"La1": 1.54, "La2": 1.62, "S1": -1.62, "S2": -1.49}, "mean_basin_volumes_Å3": {"La": 23.1, "P": 32.8, "Te": 39.3, "S": 29.3}}, "ground_state": {"method": "r²SCAN+rVV10", "program": "our DFT code", "energy_above_hull_meV_per_atom": 43, "magnetic_order": "none"}, "run_times": {"this_property": ["Our DFT code, r²SCAN+rVV10 single point with Bader charges (8 atoms, 384 k-points): 17 s on 16 vCPUs (AMD EPYC)."]}}